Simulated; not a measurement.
{"formula": "SrMgGe", "space_group": "P-62m", "property": "plasma frequency and Fermi velocity", "method": {"name": "r²SCAN", "program": "The DFT code and BoltzTraP2 26.3.1", "known_error": "In our tests on 28 metals, its plasma frequencies missed the measured ones by 13% in the median and were mostly too high, most of all in the magnets Fe and FeSn, at 1.7 and 2.6 times the measured."}, "caution": "Some of these results are doubtful; see the notes after them.", "structure": {"cell": {"a": 7.56, "c": 4.703}, "sites": [["Sr", "3f", 0.4224, 0, 0], ["Mg", "3g", 0.748, 0, 0.5], ["Ge", "1a", 0, 0, 0], ["Ge", "2d", "1/3", "2/3", 0.5]], "relaxed_in": "r²SCAN", "starting_structure": "a calculated one from the Alexandria database"}, "values": {"plasma_frequency_eV": null, "rms_fermi_velocity_1e5_m_per_s": null, "resistivity_times_mean_free_path_1e-16_ohm_m2": null}, "ground_state": {"method": "r²SCAN", "program": "dft", "energy_above_hull_meV_per_atom": 52, "magnetic_order": "none"}, "notes_on_the_results": {"notes": ["BoltzTraP2 interpolated the bands from 9000 irreducible k-points. The sums over the Fermi surface are at 300 K, without spin–orbit coupling. The plasma frequency is Drude's, unscreened. All electrons are taken to have one mean free path λ, which isn't calculated. Correlations that make electrons heavier are left out. The figures below failed a check, so they are only a guide, and aren't given as values.", "The plasma frequency is 0.35 eV in the ab plane and 0.58 along c, with a root mean square of 0.44. The root-mean-square velocity is 3.60 × 10⁵ m/s. On their own k-mesh, these sums have 0.015 states per eV and atom at the Fermi level.", "The resistivity times λ is 1400 × 10⁻¹⁶ Ω m² in the ab plane and 635 along c, with a harmonic mean of 1000. A product of over 999 isn't given as a value, since it is only rough, and the k-mesh's noise can make it far too low.", "With under 0.02 states per eV and atom at the Fermi level the sums are unsure, since the k-meshes may miss or misjudge such small pockets of carriers.", "The remaining notes are on the crystal's structure and ground state.", "The crystal lies 52 meV per atom above another structure of this formula, one built by analogy with a form of BaMgGe, in space group P4/nmm.", "Another structure of this formula, one from the Materials Project in space group Pnma, lies 41 meV per atom below the crystal.", "The ground state's bands, in r²SCAN, touch or overlap only slightly, and that functional can close a real gap."]}, "run_times": {"this_property": ["r²SCAN single point with band energies, 2 runs (9 atoms, 112 k-points): 24 s (bands at 42 k-points) and 40 s (bands at 96 k-points) on 4 vCPUs (Intel Xeon).", "r²SCAN single point with band energies, 13 runs (9 atoms, 112 k-points): from 9 s (bands at 320 k-points) to 1.8 min (bands at 3,000 k-points) on 16 vCPUs, summing to 7.2 min.", "BoltzTraP2, band interpolation and Boltzmann transport, 5 runs (9 atoms, 4 bands): from 2 s (96 irreducible k-points) to 11 s (1,220 irreducible k-points) on 4 vCPUs (Intel Xeon), summing to 22 s.", "BoltzTraP2, band interpolation and Boltzmann transport, 2 runs (9 atoms, 4 bands): 58 s (3,192 irreducible k-points) and 7.6 min (9,000 irreducible k-points) on 32 vCPUs.", "Together these used 6.6 vCPU-hours."]}}